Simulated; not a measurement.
{"formula": "K2MoO4", "space_group": "C2/m", "property": "band gap", "method": {"name": "HSE06, without phonons or spin–orbit coupling, but for the values that name the coupling", "program": "dft"}, "notes": ["Coordinates of k are in the reciprocal axes of the conventional cell."], "structure": {"cell": {"a": 12.344, "b": 6.052, "c": 7.513, "beta": 115.57}, "sites": [["K", "4i", 0.01, 0, 0.2352], ["K", "4i", 0.3443, 0, 0.2521], ["Mo", "4i", 0.3246, 0, 0.7751], ["O", "4i", 0.1682, 0, 0.6188], ["O", "4i", 0.4122, 0, 0.6405], ["O", "8j", 0.1422, 0.2616, 0.0746]], "relaxed_in": "r²SCAN", "starting_structure": "a measured one from the Crystallography Open Database"}, "values": {"band_gap_eV": 5.87, "gap_type": "indirect", "valence_top_at": "zone-boundary point k = (1, 0, −0.5)", "conduction_bottom_at": "zone-boundary point k = (0, 0, 0.5)", "least_direct_gap_eV": 6.02, "least_direct_gap_at": "zone-boundary point k = (0, 0, 0.5)", "band_gap_with_spin_orbit_eV": 5.87}, "ground_state": {"method": "r²SCAN", "program": "dft", "energy_above_hull_meV_per_atom": 0, "band_gap_eV": 4.78, "magnetic_order": "none"}, "notes_on_the_results": {"notes": ["Spin–orbit coupling doesn't change the gap in r²SCAN on this structure, and so is taken not to change HSE06's."], "on_the_method": {"known_error": "In our tests on 35 oxides of early transition metals to which it gave over 4 eV, HSE06's gap was always wider than the measured one, mostly an edge of absorption, by 1.0 eV on average."}}, "run_times": {"this_property": ["HSE06 single point with band energies (14 atoms, 3×3×3 k-mesh, bands at 8 k-points): 26 s on 16 vCPUs (AMD EPYC).", "r²SCAN+SOC single point with band energies (14 atoms, 36 k-points, with a search for the band edges over many further k-points): 14 s on 16 vCPUs (AMD EPYC).", "Together these used 11 vCPU-minutes.", "Of these, the runs added for a study of the band edges with spin–orbit coupling (methods run: r²SCAN+SOC) used 3.7 vCPU-minutes.", "A calculation may also rest on runs that weren't added for it."]}}